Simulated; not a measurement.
{"formula": "C6H2N3Cl3", "space_group": "P2_1", "property": "effective masses", "method": {"name": "r²SCAN+rVV10 without spin–orbit coupling or phonons, as the bare bands' conductivity masses, averaged over each edge's carriers at 300 K", "program": "The DFT code and BoltzTraP2 26.3.1"}, "notes": ["A carrier's mass is the harmonic mean over directions.", "The distance to the next band is the least at one k-point, among the states within 0.1 eV of the edge.", "Coordinates of k are in the reciprocal axes of the conventional cell.", "The remaining notes are on the crystal's structure and ground state.", "In a crystal of molecules, the gap in r²SCAN+rVV10 was typically 35 to 45% narrower than by G₀W₀ in our tests."], "structure": {"cell": {"a": 3.717, "b": 12.933, "c": 8.258, "beta": 101.71}, "sites": [["C", "2a", 0.0352, 0, 0.4237], ["C", "2a", 0.0567, 0.0266, 0.2635], ["C", "2a", 0.1541, 0.0708, 0.5494], ["C", "2a", 0.1966, 0.1212, 0.2269], ["C", "2a", 0.2997, 0.1674, 0.5192], ["C", "2a", 0.3143, 0.1904, 0.3544], ["H", "2a", 0.0803, 0.4267, 0.5492], ["H", "2a", 0.2122, 0.1418, 0.1018], ["N", "2a", 0.4142, 0.2457, 0.6351], ["N", "2a", 0.3727, 0.7293, 0.0781], ["N", "2a", 0.519, 0.2279, 0.7836], ["Cl", "2a", 0.1088, 0.4414, 0.8958], ["Cl", "2a", 0.1008, 0.0382, 0.7463], ["Cl", "2a", 0.4777, 0.3091, 0.3081]], "relaxed_in": "r²SCAN+rVV10", "starting_structure": "a measured one from the Crystallography Open Database"}, "values": {"electron_mass_mₑ": 5.9, "electron_masses_by_direction_mₑ": {"normal to the ab plane": 2.8, "along b": 11, "along a": 19}, "electron_density_of_states_mass_mₑ": 8.8, "effective_density_of_conduction_states_at_300_K_per_cm3": 6.5e+20, "conduction_bottom_at": "near k = (0.42, 0.02, −0.37)", "distance_to_the_next_conduction_band_eV": 0.0, "hole_mass_mₑ": 5.3, "hole_masses_by_direction_mₑ": {"at 6° from the normal to the bc plane": 3.2, "at 6° from c": 7.2, "along b": 8.8}, "hole_density_of_states_mass_mₑ": 4.9, "effective_density_of_valence_states_at_300_K_per_cm3": 2.7e+20, "valence_top_at": "zone-boundary point k = (0, 0, 0.5)", "distance_to_the_next_valence_band_eV": 0.0}, "ground_state": {"method": "r²SCAN+rVV10", "program": "dft", "energy_above_hull_meV_per_atom": 337, "magnetic_order": "none"}, "notes_on_the_results": {"on_the_method": {"known_error": "We have no test on crystals of molecules or on bands as narrow as its electrons' and holes', whose masses depend strongly on the functional, and whose real carriers often hop as small polarons."}}, "run_times": {"this_property": ["r²SCAN+rVV10 single point with band energies, 5 runs (28 atoms, 24 k-points): from 12 s (bands at 56 k-points) to 47 s (bands at 284 k-points) on 16 vCPUs (AMD EPYC), summing to 2.9 min.", "r²SCAN+rVV10 single point with band energies (28 atoms, 24 k-points, bands at 1 k-point): 13 s on 4 vCPUs (AMD EPYC).", "BoltzTraP2, band interpolation and Boltzmann transport (28 atoms, 6 bands, 566 irreducible k-points): 5 s on 4 vCPUs (Intel Xeon).", "Together these used 48 vCPU-minutes."]}}